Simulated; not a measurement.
{"formula": "WMnP", "space_group": "P2_1/m", "property": "orbital make-up of the electronic states", "method": {"name": "r²SCAN, with Löwdin's projections of the states", "program": "our DFT code", "known_error": "In our tests on 61 crystals, our DFT code and VASP agreed within 0.05 eV on a centre and 1 point on a share nine times in ten, but another choice of orbitals often changes a share by 10 to 60% of itself, and typically moves a centre by 0.1 eV, or by 0.3 for an early metal's d and 0.7 for a metal's p."}, "notes": ["Our DFT code projects the states on free atoms' orbitals, made orthogonal by Löwdin's method, and our own script averages over energy, so counts and shares are approximate.", "A shell's centre is the mean energy of the middle 80% of its filled states, over all its element's atoms, and its marks are the means around their 10% and 90% points. Its count includes its share of the bonds, so a formally empty shell has one too.", "Energies are from the Fermi level, and states are counted down to −12 eV, or −17 for W 5d and P 3p. A shell may have gaps between its marks, so its centre is a mean and needn't be a level. Weight in a distant band can pull a mark far out, and the centre too.", "Densities of states are of both spins, and are converged to about 5%, except beside narrow peaks and in dips. Those at the Fermi level are averaged over about 0.1 eV, so beside a steep edge they take in its tail.", "The rest of the states lies in shells that aren't named, such as most elements' outer s, or in no orbital, as between the atoms. Most metals' empty p shells aren't projected on, so their neighbours' counts and shares take in part of that weight.", "These states are calculated without spin–orbit coupling, which would split W 5d.", "The remaining notes are on the crystal's structure and ground state.", "r²SCAN can give a metal moments that are too large, or that the real one lacks, and can choose the wrong order."], "caution": "The crystal's structure or ground state is in some doubt; see the notes after the results.", "values": {"filled_shells": {"W 5d": {"electrons_per_atom": 5.2, "centre_eV": -3.55, "lower_mark_eV": -7.9, "upper_mark_eV": -0.7}, "Mn 3d": {"electrons_per_atom": 5.9, "centre_eV": -2.63, "lower_mark_eV": -5.6, "upper_mark_eV": -0.8}, "P 3p": {"electrons_per_atom": 3.6, "centre_eV": -6.2, "lower_mark_eV": -8.2, "upper_mark_eV": -3.4}}, "states_at_the_fermi_level_per_eV_per_atom": 0.61, "mean_states_per_eV_per_atom_in_ranges_from_the_fermi_level": {"−1.5 to 0 eV": 0.65, "−0.3 to 0 eV": 0.53, "0 to 0.3 eV": 0.68, "0 to 1.5 eV": 0.76}, "shares_at_the_fermi_level_percent": {"W 5d": 46, "Mn 3d": 42, "P 3p": 5, "the rest": 7}, "states_at_the_fermi_level_per_eV_per_atom_of_its_element": {"W 5d": 0.84, "Mn 3d": 0.76, "P 3p": 0.093}}, "structure": {"cell": {"a": 6.016, "b": 3.638, "c": 10.323, "beta": 90.17}, "sites": [["W", "2e", 0.0306, 0.25, 0.2184], ["W", "2e", 0.5438, 0.25, 0.116], ["W", "2e", 0.6465, 0.25, 0.4151], ["Mn", "2e", 0.0004, 0.25, 0.5867], ["Mn", "2e", 0.1371, 0.25, 0.9639], ["Mn", "2e", 0.6304, 0.25, 0.7035], ["P", "2e", 0.2435, 0.25, 0.4195], ["P", "2e", 0.2596, 0.25, 0.7524], ["P", "2e", 0.7567, 0.25, 0.9128]], "relaxed_in": "r²SCAN", "starting_structure": "a calculated one from the Alexandria database"}, "ground_state": {"method": "r²SCAN", "program": "our DFT code", "energy_above_hull_meV_per_atom": 127, "magnetic_order": "antiferromagnetic"}, "notes_on_the_results": {"notes": ["Within 1.5 eV of the Fermi level the density of states, per eV and atom and averaged over about 0.1 eV, is highest (0.89) at −1.45 eV. Within 1.5 eV of the Fermi level it is lowest (0.49) at −0.25 eV.", "The remaining notes are on the crystal's structure and ground state.", "Another structure of this formula, one built by analogy with a form of WCoP, in space group Pnma, lies 20 meV per atom below the crystal."]}, "run_times": {"this_property": ["Our DFT code, r²SCAN single point with density of states (36 atoms, 120 k-points, 756-point k-mesh for the density of states, spin-polarised): 4.2 min on 16 vCPUs (AMD EPYC)."]}}